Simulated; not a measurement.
{"formula": "Zr5Sb3N", "space_group": "P6_3/mcm", "property": "relaxed structure and formation energy", "method": {"name": "r²SCAN", "program": "dft", "known_error": "On compounds other than oxides and halides in our tests, it missed measured formation enthalpies by 0.06 eV per atom and volumes by 1.6% on average. Its competing phases and elements may have used any of our builds. Put on one zero, their energies agreed within 0.13 meV per atom in nine of ten, but about one magnetic run in fifty ended in another state."}, "notes": ["A learned potential took the relaxation's first steps, and DFT finished it. No distortion of lower symmetry was looked for, except any that an order of spins or orbitals brings, so the crystal may be unstable against one.", "The values with spin–orbit coupling rest on a further run, with no atom moved. All the others leave it out.", "The hull is built from a list of measured and predicted phases of these elements, in the same method. Most of those were relaxed by a learned potential and then loosely by DFT, which in a few left the potential's cell as it was.", "In our tests the cohesive energies of 22 transition metals missed by 0.4 eV per atom on average, and a compound carries its elements' errors in proportion.", "The states at the Fermi level are averaged over about 0.1 eV.", "A label such as Zr1 counts that element's sites, in the structure's order.", "The formation energy is relative to ω-Zr (lower in r²SCAN than its usual form), rhombohedral Sb and N₂ molecules.", "Our list of phases has no other structure of this formula, so none was compared."], "values": {"formation_energy_eV_per_atom": -1.048, "energy_above_hull_meV_per_atom": 30, "cohesive_energy_eV_per_atom": 5.59, "band_gap_eV": 0.0, "states_at_fermi_level_per_eV_per_atom": 0.63, "unenhanced_sommerfeld_coefficient_mJ_per_K2_per_mol_of_atoms": 1.5, "density_g_per_cm3": 7.82, "volume_Å3_per_atom": 19.7, "magnetic_order": "none", "formation_energy_with_spin_orbit_eV_per_atom": -1.048, "band_gap_with_spin_orbit_eV": 0.0, "states_at_fermi_level_with_spin_orbit_per_eV_per_atom": 0.63, "dimensions_of_bonding": 3, "is_polar": false, "nearest_neighbours_Å": {"Zr–N": 2.35, "Zr–Zr": 2.92, "Zr–Sb": 2.93}, "neighbours": {"Zr1": "8 Zr (2 at 2.92 and 6 at 3.67 Å) and 6 Sb at 2.94 Å", "Zr2": "2 N at 2.35 Å (77° apart), 5 Sb (2 at 2.93, 1 at 3.16 and 2 at 3.31 Å) and 10 Zr (2 at 3.18, 4 at 3.45 and 4 at 3.67 Å)", "Sb": "9 Zr at 2.93 to 3.31 Å and 2 Sb at 3.34 Å", "N": "6 Zr at 2.35 Å [NZr₆ octahedron, angles 85 to 95°]"}, "lowest_mixture_of_other_formulas": [{"formula": "Zr10Sb7", "space_group": "P-31m", "share_of_atoms": 0.63, "formation_energy_eV_per_atom": -0.831, "structure_is_from": "our own calculations"}, {"formula": "ZrN", "space_group": "P6_3/mmc", "share_of_atoms": 0.222, "formation_energy_eV_per_atom": -1.953, "structure_is_from": "our own calculations"}, {"formula": "ZrSb", "space_group": "Cmcm", "share_of_atoms": 0.148, "formation_energy_eV_per_atom": -0.814, "structure_is_from": "the Materials Project"}], "energy_above_that_mixture_meV_per_atom": 30}, "structure": {"cell": {"a": 8.368, "c": 5.848}, "sites": [["Zr", "4d", "1/3", "2/3", 0], ["Zr", "6g", 0.2192, 0, 0.25], ["Sb", "6g", 0.5966, 0, 0.25], ["N", "2b", 0, 0, 0]], "relaxed_in": "r²SCAN", "before_relaxation": {"source": "a calculated one from the Alexandria database", "space_group": "P6_3/mcm", "cell": {"a": 8.405, "c": 5.876}, "sites": [["Zr", "4d", "1/3", "2/3", 0], ["Zr", "6g", 0.2183, 0, 0.25], ["Sb", "6g", 0.5959, 0, 0.25], ["N", "2b", 0, 0, 0]]}}, "notes_on_the_results": {"notes": ["The ZrN in the mixture lies 16 meV per atom below a measured form, which is in space group Fm-3m (COD 1538058).", "The relaxed crystal is itself among the listed phases, one from Alexandria.", "No lower state came from starting with parallel or opposed spins."]}, "run_times": {"relaxation_and_ground_state": ["The learned potential PET-MAD, first guess at the structure, which DFT may not use (18 atoms): 10 s on 4 vCPUs (Intel Xeon).", "r²SCAN single point, 2 runs (18 atoms): 13 s (150 k-points, light settings) and 21 s (36 k-points, spin-polarised) on 4 vCPUs (AMD EPYC).", "r²SCAN single point, 10 runs (18 atoms): from 10 s to 32 s (both of those: 150 k-points, spin-polarised, light settings) on 16 vCPUs (AMD EPYC), summing to 2.8 min.", "r²SCAN relaxation, 2 runs (18 atoms, 4 steps): 8 s (175 k-points) and 15 s (324 k-points) on 16 vCPUs (AMD EPYC).", "r²SCAN single point with band energies (18 atoms, 175 k-points, bands at 78 k-points): 17 s on 16 vCPUs (AMD EPYC).", "r²SCAN single point with density of states (18 atoms, 80 k-points, 640-point k-mesh for the density of states): 12 s on 16 vCPUs (AMD EPYC).", "r²SCAN+SOC single point with density of states (18 atoms, 80 k-points, 640-point k-mesh for the density of states): 35 s on 16 vCPUs (AMD EPYC).", "Together these used 71 vCPU-minutes."]}}